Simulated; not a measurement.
{"formula": "LaGaGe2O7", "space_group": "P2_1/c", "property": "electric field gradients and quadrupole couplings", "method": {"name": "r²SCAN", "program": "dft", "known_error": "In our tests on 74 crystals, 83 quadrupole couplings of various elements lay typically 10% from the measured ones, and within 25% four times in five, though small ones can be far off."}, "notes": ["The gradients are for atoms at rest. Vzz is the tensor's principal value of largest size. A coupling is the size of eQVzz/h, for the isotope's tabulated quadrupole moment Q (Stone, IAEA, INDC(NDS)-0833, 2021). A site's number counts its element's sites in the structure's order.", "The remaining notes are on the crystal's structure and ground state.", "The gap in r²SCAN is typically 20 to 30% too narrow, by our tests."], "caution": "Some of these results are doubtful; see the notes after them.", "structure": {"cell": {"a": 7.344, "b": 6.64, "c": 13.01, "beta": 117.52}, "sites": [["La", "4e", 0.2389, 0.1454, 0.4761], ["Ga", "4e", 0.216, 0.104, 0.7323], ["Ge", "4e", 0.21, 0.6566, 0.453], ["Ge", "4e", 0.2985, 0.5915, 0.7172], ["O", "4e", 0.0063, 0.668, 0.9168], ["O", "4e", 0.1584, 0.6838, 0.1856], ["O", "4e", 0.2017, 0.0498, 0.8682], ["O", "4e", 0.223, 0.1067, 0.2775], ["O", "4e", 0.2482, 0.5066, 0.5745], ["O", "4e", 0.4072, 0.6803, 0.9792], ["O", "4e", 0.4358, 0.1269, 0.6988]], "relaxed_in": "r²SCAN", "starting_structure": "a calculated one from the Materials Project"}, "values": {"sites": {"La": {"Vzz_1e21_V_per_m2": 3.35, "asymmetry": 0.57, "isotope": "139La", "quadrupole_coupling_size_MHz": 16.7, "highest_NQR_line_MHz": 3.45}, "Ga": {"Vzz_1e21_V_per_m2": -4.48, "asymmetry": 0.84, "Vzz_axis": "at 16° to its shortest bond (to O)", "isotope": "69Ga", "quadrupole_coupling_size_MHz": 18.5, "highest_NQR_line_MHz": 10.3}, "Ge1": {"Vzz_1e21_V_per_m2": -6.56, "asymmetry": 0.93, "isotope": "73Ge", "quadrupole_coupling_size_MHz": 31.1, "highest_NQR_line_MHz": 4.8}, "Ge2": {"Vzz_1e21_V_per_m2": 8.39, "asymmetry": 0.72, "isotope": "73Ge", "quadrupole_coupling_size_MHz": 39.8, "highest_NQR_line_MHz": 6.34}, "O1": {"Vzz_1e21_V_per_m2": 9.51, "asymmetry": 0.54, "isotope": "17O", "quadrupole_coupling_size_MHz": 5.89, "highest_NQR_line_MHz": 1.68}, "O2": {"Vzz_1e21_V_per_m2": 11.2, "asymmetry": 0.41, "isotope": "17O", "quadrupole_coupling_size_MHz": 6.91, "highest_NQR_line_MHz": 2.01}, "O3": {"Vzz_1e21_V_per_m2": 10.8, "asymmetry": 0.29, "isotope": "17O", "quadrupole_coupling_size_MHz": 6.71, "highest_NQR_line_MHz": 1.98}, "O4": {"Vzz_1e21_V_per_m2": 10.9, "asymmetry": 0.59, "isotope": "17O", "quadrupole_coupling_size_MHz": 6.74, "highest_NQR_line_MHz": 1.91}, "O5": {"Vzz_1e21_V_per_m2": 10.2, "asymmetry": 0.62, "isotope": "17O", "quadrupole_coupling_size_MHz": 6.32, "highest_NQR_line_MHz": 1.78}, "O6": {"Vzz_1e21_V_per_m2": 8.51, "asymmetry": 0.08, "isotope": "17O", "quadrupole_coupling_size_MHz": 5.27, "highest_NQR_line_MHz": 1.58}, "O7": {"Vzz_1e21_V_per_m2": 10.4, "asymmetry": 0.76, "isotope": "17O", "quadrupole_coupling_size_MHz": 6.44, "highest_NQR_line_MHz": 1.77}}}, "ground_state": {"method": "r²SCAN", "program": "dft", "energy_above_hull_meV_per_atom": 4, "magnetic_order": "none"}, "notes_on_the_results": {"notes": ["By Löwdin's projections, Ga's p orbital along the axis of Vzz holds 0.44 electrons, and the two across it 0.41 each on average. These counts move charge from anions to cations, so they compare only between sites with like neighbours, and to about 0.03 electron. In our tests an imbalance of under 0.2 electron followed the gradient poorly.", "Where the asymmetry is near 1, Vzz's sign and axis say little."]}, "run_times": {"this_property": ["r²SCAN single point with electric field gradients (44 atoms, 72 k-points): 26 s on 16 vCPUs (AMD EPYC).", "r²SCAN single point (44 atoms, 72 k-points): 44 s on 16 vCPUs (AMD EPYC).", "Together these used 19 vCPU-minutes."]}}